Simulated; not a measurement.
{"formula": "ScPSe3S", "space_group": "P-1", "property": "self-trapping of a carrier as a small polaron", "of": {"carrier": "electron"}, "method": {"name": "r²SCAN+rVV10 supercell at one k-point, searched from several distortions in PBEsol, with the carrier's self-interaction avoided by taking its energy from an orbital of the distorted, neutral cell and its forces from a run with a twentieth of it", "program": "VASP 6.6.1, with our DFT code for the permittivities", "known_error": "In 34 cases in oxides and halides, of which only three were free holes, it agreed with measurement on whether a carrier traps itself."}, "notes": ["A starting distortion around a single atom was calculated for Sc and P, and for no other element.", "Only a few of the crystal's bonds and sites were distorted, so a trap elsewhere isn't ruled out.", "The remaining notes are on the crystal's structure and ground state.", "The gap in r²SCAN+rVV10 is typically 20 to 30% too narrow, by our tests."], "structure": {"cell": {"a": 6.499, "b": 6.728, "c": 6.955, "alpha": 84.63, "beta": 89.45, "gamma": 78.54}, "sites": [["Sc", "2i", 0.2114, 0.1869, 0.0653], ["P", "2i", 0.3133, 0.7764, 0.8094], ["Se", "2i", 0.0642, 0.0531, 0.7401], ["Se", "2i", 0.119, 0.5439, 0.787], ["Se", "2i", 0.4127, 0.2636, 0.374], ["S", "2i", 0.4138, 0.7886, 0.0874]], "relaxed_in": "r²SCAN+rVV10", "starting_structure": "a calculated one from the Open Quantum Materials Database"}, "values": {"trapping_energy_eV": 0.0}, "ground_state": {"method": "r²SCAN+rVV10", "program": "our DFT code", "energy_above_hull_meV_per_atom": 5, "magnetic_order": "none"}, "notes_on_the_results": {"notes": ["The supercell has 48 atoms, and its images lie 10.5 Å apart. In that cell, at one mean-value k-point, away from Γ, VASP relaxed three starting distortions with PBEsol, in which none bound the electron, and then the likeliest of them with r²SCAN+rVV10. In r²SCAN+rVV10, at that k-point, the undistorted cell's lowest empty orbital is 52% on Sc, 31% on Se and 14% on P, counting only what lies within spheres about the atoms, which would miss much of it if it is s-like.", "No self-trapped electron was found. From the likeliest starting structure it spread too far to count as localised in both functionals, even when the forces that it exerts on the atoms were artificially increased. So the trapping energy is given as 0. A large polaron, wider than the cell, isn't ruled out."]}, "run_times": {"this_property": ["Our DFT code, r²SCAN single point (12 atoms, 36 k-points): 13 s on 4 vCPUs (AMD EPYC).", "Our DFT code, r²SCAN single point (12 atoms, 144 k-points): 13 s on 16 vCPUs (AMD EPYC).", "Our DFT code, r²SCAN single point with band energies (12 atoms, 36 k-points, bands at 101 k-points): 11 s on 16 vCPUs (AMD EPYC).", "Our DFT code, r²SCAN single point with band energies (12 atoms, 36 k-points, bands at 22 k-points): 18 s on 4 vCPUs (AMD EPYC).", "Our DFT code, r²SCAN DFPT Γ-point phonons, permittivity and Born charges with their ground state (12 atoms, 60 k-points, further k-points of its own for the field's response): 69 s on 16 vCPUs (AMD EPYC).", "pydefect, finite-size charge corrections: 3 s on 4 vCPUs (AMD EPYC)."]}}